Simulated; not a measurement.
{"formula": "MnPtSe4", "space_group": "C2/m", "property": "lattice thermal conductivity", "of": {"temperature_K": 300}, "method": {"name": "the phonons' Boltzmann equation with three-phonon, four-phonon and isotope scattering but none by electrons or spins, and wave-like tunnelling between branches, on forces from r²SCAN+rVV10", "program": "The DFT code, phono3py 4.13 and FourPhonon 1.3, with our own scripts for the force constants", "known_error": "In our test on six metals, against the lattice's part in published calculations that have the electrons' scattering, three came within 15% and three were about 2 to 4 times too high, and four carbides and nitrides that we checked for their high values were 4 to 9 times too high."}, "notes": ["The conductivity is a mean over directions, for the perfect lattice as it is at 0 K, whether or not that survives to this temperature.", "The force constants were fitted to the forces in 118 randomly displaced supercells, without the long-range forces of Born charges, which need a gap.", "Across weak bonds the value is the least sure: in three layered crystals, other random supercells moved it by 11 to 24%, and the ratio of the best direction to the worst by up to 37%.", "The forces are those of the antiferromagnetic state that was calculated, at 0 K. Heat that the spins carry is left out, and so is their scattering of phonons. That scattering would lower the lattice's part, above all where the spins are disordered.", "The strongest bonds set the cubic forces' share, which says little of a loosely held atom.", "The carriers' medians are weighted by the heat that each mode carries, and that of the free path needn't be the product of the other two. These medians follow whichever modes still carry the heat, so more scattering can raise them.", "The carriers' speed along a direction is only its part that way, and the figures that name no direction are of the mean.", "Branches are counted from the lowest at each wavevector.", "The phonons' mesh has 2,090 wavevectors, and a listed mode's share of the heat is that of all its equivalent wavevectors together. The modes nearest Γ also stand for the longer waves that the mesh misses, so their shares, and those of the lowest frequencies, depend on the mesh.", "The grains' walls are taken to scatter every phonon. The values by axis within one grain include tunnelling.", "The crystal is taken as perfectly ordered, and any mixing of its elements on one kind of site, as in a solid solution, would usually lower the conductivity, and greatly if their masses differ widely.", "An element's sites are numbered in the order in which the structure lists them.", "The heat capacity and the diffusivity too are the vibrations' alone.", "The supercells' electrons are smeared by 0.2 eV, which weakens any anomaly that comes from the Fermi surface.", "Wavevectors q are in the reciprocal axes of the conventional cell.", "The values leave out spin–orbit coupling.", "The remaining notes are on the crystal's structure and ground state.", "Without a U, r²SCAN+rVV10 can turn an insulating sulfide or selenide with moments into a metal, as r²SCAN did GaV₄S₈ in our tests, though most such metals had no gap in HSE06 either.", "r²SCAN+rVV10 can give a metal moments that are too large, or that the real one lacks, and can choose the wrong order."], "structure": {"cell": {"a": 12.758, "b": 3.653, "c": 6.301, "beta": 119.75}, "sites": [["Mn", "2a", 0, 0, 0], ["Pt", "2d", 0, 0.5, 0.5], ["Se", "4i", 0.1217, 0, 0.4539], ["Se", "4i", 0.3768, 0, 0.0399]], "relaxed_in": "r²SCAN+rVV10", "starting_structure": "a calculated one from the Alexandria database"}, "values": {"conductivity_W_per_m_K": 14, "conductivity_by_axis_W_per_m_K": {"a": 5.2, "b": 24, "c": 15}, "principal_conductivities_W_per_m_K": [1.7, 15, 24], "isotopically_pure_conductivity_W_per_m_K": 14, "conductivity_in_100_nm_grains_W_per_m_K": 8.4, "conductivity_by_axis_within_one_100_nm_grain_W_per_m_K": {"a": 3.1, "b": 15, "c": 8.9}, "frequency_below_which_heat_is_carried_in_100_nm_grains_cm-1": {"50%": 64, "90%": 118}, "percent_of_heat_by_the_lowest_three_branches_in_100_nm_grains": 69, "lattice_thermal_diffusivity_mm2_per_s": 7.4, "isochoric_heat_capacity_MJ_per_m3_K": 1.84, "heat_carriers": {"median_free_path_nm": 55, "median_speed_km_per_s": 2.1, "median_lifetime_ps": 23, "percent_of_heat_capacity_that_carries_half_the_heat": 5.0}, "heat_carriers_along_the_best_direction": {"median_speed_km_per_s": 1.8, "median_lifetime_ps": 21, "percent_of_heat_capacity_that_carries_half_the_heat": 4.0}, "heat_carriers_along_the_worst_direction": {"median_speed_km_per_s": 0.61, "median_lifetime_ps": 29, "percent_of_heat_capacity_that_carries_half_the_heat": 1.3}, "frequency_below_which_heat_is_carried_cm-1": {"50%": 56, "90%": 107}, "percent_of_heat_by_frequency_cm-1": {"0 to 20": 9, "20 to 40": 20, "40 to 60": 26, "60 to 80": 21, "80 to 100": 12, "100 to 120": 6, "120 to 140": 2, "over 140": 4}, "percent_of_heat_by_branch": {"1": 21, "2": 27, "3": 28, "4": 8, "5": 7, "6": 4, "7 to 18": 4}, "modes_that_carry_the_most_heat": [{"branch": 3, "at": "q = (2/11, 0, −1/11)", "equivalent_wavevectors": 2, "frequency_cm-1": 20, "speed_km_per_s": 3.9, "lifetime_ps": 230, "percent_of_heat": 1.7}, {"branch": 3, "at": "q = (0, 1/19, 0)", "equivalent_wavevectors": 2, "frequency_cm-1": 21, "speed_km_per_s": 4.2, "lifetime_ps": 120, "percent_of_heat": 1.0}, {"branch": 3, "at": "q = (1/55, 1/19, 1/11)", "equivalent_wavevectors": 4, "frequency_cm-1": 28, "speed_km_per_s": 3.9, "lifetime_ps": 72, "percent_of_heat": 0.9}, {"branch": 2, "at": "q = (2/11, 1/19, −1/11)", "equivalent_wavevectors": 4, "frequency_cm-1": 17, "speed_km_per_s": 2.6, "lifetime_ps": 150, "percent_of_heat": 0.8}, {"branch": 2, "at": "q = (1/55, 0, 1/11)", "equivalent_wavevectors": 2, "frequency_cm-1": 11, "speed_km_per_s": 2.3, "lifetime_ps": 300, "percent_of_heat": 0.8}, {"branch": 3, "at": "q = (1/5, 1/19, 0)", "equivalent_wavevectors": 4, "frequency_cm-1": 23, "speed_km_per_s": 3.8, "lifetime_ps": 56, "percent_of_heat": 0.7}, {"branch": 2, "at": "q = (1/5, 1/19, 0)", "equivalent_wavevectors": 4, "frequency_cm-1": 14, "speed_km_per_s": 2.5, "lifetime_ps": 130, "percent_of_heat": 0.7}, {"branch": 3, "at": "q = (2/11, 1/19, −1/11)", "equivalent_wavevectors": 4, "frequency_cm-1": 29, "speed_km_per_s": 4.0, "lifetime_ps": 49, "percent_of_heat": 0.6}], "heat_capacity_weighted_anharmonic_linewidth_percent_of_frequency": 0.54, "cubic_forces_at_classical_thermal_displacements_percent_of_harmonic": 17, "four_phonon_percent_of_heat_carrying_phonons_scattering": 5, "tunnelling_percent_of_conductivity": 0}, "ground_state": {"method": "r²SCAN+rVV10", "program": "dft", "energy_above_hull_meV_per_atom": 26, "magnetic_order": "antiferromagnetic"}, "notes_on_the_results": {"notes": ["The direction of the lowest principal value lies along the normal to b and c.", "In r²SCAN+rVV10 the crystal has no gap, or one of under 0.1 eV. Heat that electrons carry, which is most of a good metal's, is left out, and so is their scattering of phonons. In our test, InAs, InSb and black phosphorus, whose calculated gaps are under 0.1 eV, came within 13% of their measured conductivities. Cu, TiC and θ-TaN came within 15% of the lattice's part in published calculations that have that scattering, but W was 4 times as high. Al was about 2 to 3.5 times as high as published even without it. TiN, HfN, TaC and NbC, which were checked for their high values, were 4 to 9 times as high as published lattice parts.", "The conductivity would be 8% higher without four-phonon scattering, and 13% lower in the relaxation-time approximation.", "Our own correction for the longest sound waves, which phono3py's mesh samples poorly, gives 5% of the conductivity.", "By the fitted force constants, the lowest optical mode at Γ is 79 cm⁻¹, moving the atoms mostly along a, with 63% of its kinetic energy on Se (46% on Se2 and 18% on Se1), 20% on Pt and 16% on Mn; and the lowest mode of the waves that double the cell, at the zone-boundary point q = (1, 0, 0), is 25 cm⁻¹, moving the atoms mostly along b, with 53% of its kinetic energy on Se (28% on Se1 and 25% on Se2) and 38% on Pt. Under 40 cm⁻¹ the fit can be off by tens of cm⁻¹, and can hide a weak instability. A mode can be low because its atoms are heavy, so these shares needn't show which atom is held most loosely.", "A separate calculation of its harmonic spectrum, by frozen waves, found no imaginary mode at its own wavevectors."]}, "run_times": {"this_property": ["Drawing of randomly displaced supercells: 1 s on 4 vCPUs (AMD EPYC).", "r²SCAN+rVV10 single point, 122 runs (spin-polarised): from 34 s (36 atoms, 18 k-points) to 2.6 min (60 atoms, 24 k-points) on 16 vCPUs (AMD EPYC), summing to 2.8 h.", "phono3py and FourPhonon, phonon Boltzmann transport with three-phonon scattering and randomly sampled four-phonon processes, after a fit of force constants to given forces (6 atoms, 2,090 three-phonon q-points): 8.0 min on 16 vCPUs (AMD EPYC).", "Together these used 47 vCPU-hours."]}}